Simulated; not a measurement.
{"molecule": "H3PO3", "what": "The cross section and rate for the ionisation of phosphonic acid by electrons, with its polarisability, in the gas", "formula": "H3O3P", "smiles": "O[PH](O)=O", "about": "Each species is calculated as one molecule in vacuum, in its lowest form found. Molecules are chosen to fill series, and some have never been made.", "series": ["The ions of the phosphonic acids RPO(OH)2, in the gas"], "method": {"structure": "The lowest form found of the neutral, a singlet, from starts that the learned potential OrbMol-v2 proposed. It was relaxed in ωB97X-D3(BJ), in PySCF.", "cross_section": "The binary-encounter-Bethe (BEB) model of Kim and Rudd (Phys. Rev. A 50, 3954), a formula with no fitted constant, on the binding and kinetic energies of Hartree–Fock orbitals from PySCF 2.15.1. Those are in def2-TZVP. The level with the largest share (100%) of the orbital that ωB97X-D3(BJ)'s ion lacks is moved to ωB97M-V's vertical ionisation energy, as is any that lies above that, and the others keep Hartree–Fock's energies, which are often too deep. The rates depend strongly on those levels, so they're rougher than the peak. It's the total over all the ions that a collision gives, but leaves out excitation followed by autoionisation. Orbitals of like energies are listed together. Atoms beyond Ne have that basis uncontracted, and SBKJC core potentials, after Huo and Kim (Chem. Phys. Lett. 319, 576). Ionisation from those cores is left out.", "on_G₀W₀'s_levels": "The same sum, on ωB97X-D3(BJ)'s orbitals in that basis, with their binding energies from PySCF's G₀W₀ (density-fitted, by analytic continuation), and with no level moved. Each estimates a band of the photoelectron spectrum, without spin–orbit coupling, though beyond about 20 eV a real band often breaks up into satellites. Levels that DFT puts deeper than 40 eV only keep DFT's energies, and are marked so. A level's make-up is Löwdin's, in the free atoms' orbitals.", "dipole_and_polarisability": "ωB97M-V without its VV10 term, in PySCF, with all electrons in x2c-TZVPPall and diffuse functions. The polarisability is the electronic part alone, from the dipole in small static fields."}, "checks_against_measurements": ["On 13 measured peak cross sections of main-group molecules (etchants, CO2 and halides of Si, Ga, Ge and Sn), BEB on Hartree–Fock's levels is off by a mean of 1.54 Å² (20.6%), and it misses the limits that were set beforehand (20% in values, 50% in their differences, and 85% of those with the right sign). Its mean signed error is -9.8%, and its largest is 3.71 Å². Its differences between related molecules are 38% off, and 10 of the 11 that are clearly not zero have the right sign. On those 13, BEB on G₀W₀'s levels is off by 22.7%, and misses the limits too. On 7 more (alcohols, oxides of nitrogen and C2H2), which are too few to judge, the two are off by 12.5% and 20.6%, or 16.1% and 19.5% with a rough value for SiMe4.", "The rates, and the cross sections away from the peak, aren't checked.", "On 240 measured photoelectron bands up to 20 eV, of 50 small closed-shell molecules with no metal (matched in order), G₀W₀ is off by a mean of 0.24 eV (1.6%) and at most 1.0 eV, which passes the limit of 3% that was set beforehand. On 58 measured first bands of closed shells, many with heavy atoms, G₀W₀ is off by a mean of 0.15 eV (1.3%) and at most 0.5 eV, which passes the limit of 3% that was set beforehand. Radicals' aren't checked.", "On 16 measured polarisabilities (of hydrides, halides, three metallocenes and OsO4), ωB97M-V is off by a mean of 0.31 Å³ (3.6%), which passes the limit of 6% that was set beforehand, as do its trends. Its mean signed error is -2.2%, and its largest is 0.93 Å³. Its differences between related molecules are 11% off, and 23 of the 23 that are clearly not zero have the right sign."], "vertical_ionisation_energy_eV": {"ωB97M-V": 11.48, "PBE0-D3(BJ)": 11.33, "r²SCAN-D4": 11.18, "B2GP-PLYP-D3(BJ)": 11.6, "CCSD(T)": 11.64}, "Hartree–Fock_orbitals_[binding_eV,kinetic_eV,electrons]": [[12.9, 54.3, 2, "moved to the ionisation energy"], [13.0, 60.1, 2, "moved to the ionisation energy"], [14.7, 57.0, 2], [15.5, 59.2, 4], [17.4, 55.4, 2], [18.6, 46.6, 4], [20.4, 51.1, 2], [23.9, 39.2, 2], [35.6, 71.4, 2], [38.0, 72.8, 2], [39.3, 63.2, 2], [560.0, 794.4, 6]], "BEB_cross_section_Å²": {"12 eV": 0.0658, "15 eV": 0.482, "20 eV": 1.68, "30 eV": 4.09, "50 eV": 6.52, "70 eV": 7.39, "100 eV": 7.61, "200 eV": 6.53, "500 eV": 4.07, "1000 eV": 2.53}, "its_peak": {"eV": 94, "Å²": 7.62}, "BEB_rate_coefficient_for_Maxwellian_electrons_m³_per_s": {"kT = 2 eV": {"value": 7.2e-17, "with_the_methods'_highest_and_lowest_ionisation_energies": [6.7e-17, 8.5e-17]}, "kT = 3 eV": {"value": 7.6e-16, "with_the_methods'_highest_and_lowest_ionisation_energies": [7.2e-16, 8.4e-16]}, "kT = 5 eV": {"value": 6.2e-15, "with_the_methods'_highest_and_lowest_ionisation_energies": [6e-15, 6.6e-15]}, "kT = 10 eV": {"value": 4e-14, "with_the_methods'_highest_and_lowest_ionisation_energies": [3.9e-14, 4.1e-14]}}, "on_G₀W₀'s_levels": {"G₀W₀_levels_[binding_eV,kinetic_eV,electrons,make-up]": [[11.8, 59.4, 4, "90% O 2p"], [13.3, 60.3, 2, "87% O 2p"], [14.0, 59.8, 4, "88% O 2p"], [15.7, 56.3, 2, "80% O 2p"], [16.7, 55.1, 2, "71% O 2p"], [17.4, 36.9, 2, "41% O 2p, 27% P 3p"], [19.2, 52.2, 2, "72% O 2p"], [22.2, 39.9, 2, "51% O 2p"], [30.4, 72.0, 2, "71% O 2s"], [33.0, 73.4, 2, "73% O 2s"], [34.1, 61.9, 2, "64% O 2s"], [523.4, 793.8, 6, "100% O 1s", "DFT's"]], "BEB_cross_section_Å²": {"12 eV": 0.0277, "15 eV": 0.562, "20 eV": 2.07, "30 eV": 4.72, "50 eV": 7.36, "70 eV": 8.24, "100 eV": 8.42, "200 eV": 7.16, "500 eV": 4.44, "1000 eV": 2.75}, "its_peak": {"eV": 91, "Å²": 8.44}, "BEB_rate_coefficient_for_Maxwellian_electrons_m³_per_s": {"kT = 2 eV": 7.7e-17, "kT = 3 eV": 8.7e-16, "kT = 5 eV": 7.3e-15, "kT = 10 eV": 4.6e-14}, "agreement": "Its first level, at 11.72 eV, is 2% above ωB97M-V's vertical ionisation energy. Its peak is 11% above that on Hartree–Fock's levels, and its rate at kT = 3 eV is 14% above theirs."}, "in_ωB97M-V": {"dipole_moment_D": 1.61, "mean_polarisability_Å³": 5.21}, "atoms_in_ωB97X-D3(BJ)_Å": "O 0.000 0.000 0.000; P -0.652 0.937 -1.107; O -2.077 0.276 -1.401; O 0.143 1.187 -2.311; H 0.586 -0.668 -0.376; H -0.972 2.034 -0.308; H -2.252 0.249 -2.349", "run_times": ["ωB97X-D3(BJ) relaxations of a neutral species, with its vibrations, and its single points in four functionals and with spin–orbit coupling, and its ions at that structure, its Hartree–Fock orbitals and its dipole in small fields, in PySCF (7 atoms): 297 s on 4 vCPUs (AMD EPYC).", "ωB97X-D3(BJ) single points of a neutral and its cation, with the neutral's Hartree–Fock orbitals and G0W0 levels, in PySCF (7 atoms): 31 s on 4 vCPUs (AMD EPYC)."]}